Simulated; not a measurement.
{"formula": "BaSn2Te3", "space_group": "P-3m1", "property": "relaxed structure and formation energy", "method": {"name": "r²SCAN+rVV10", "program": "our DFT code", "known_error": "On compounds with a large volume per atom in our tests, it missed measured formation enthalpies by 0.06 eV per atom and volumes by 1.7% on average. Its competing phases and elements may have used one too. Put on one zero, their energies agreed within 0.13 meV per atom in nine of ten, but about one magnetic run in fifty ended in another state."}, "notes": ["A learned potential took the relaxation's first steps, and DFT finished it. No distortion of lower symmetry was looked for, except any that an order of spins or orbitals brings, so the crystal may be unstable against one.", "The values with spin–orbit coupling rest on a further run, with no atom moved. All the others leave it out. In our tests on six compounds, our DFT code and VASP differed by 0.01 eV per atom on average in the coupling's effect on the formation energy.", "The hull is built from a list of measured and predicted phases of these elements, in the same method. Most of those were relaxed by a learned potential and then loosely by DFT, which in a few left the potential's cell as it was.", "A label such as Te1 counts that element's sites, in the structure's order.", "The formation energy is relative to bcc Ba, grey Sn and trigonal Te.", "Our list of phases has no other structure of this formula, so none was compared.", "Without spin–orbit coupling, a narrow gap in r²SCAN+rVV10 of a compound of Sb, Te, Hg or Tl can be too wide as well as too narrow.", "With spin–orbit coupling a gap in r²SCAN+rVV10 is usually too narrow, so it needn't be nearer the real one than the gap without."], "values": {"formation_energy_eV_per_atom": -0.832, "energy_above_hull_meV_per_atom": 62, "cohesive_energy_eV_per_atom": 3.61, "band_gap_eV": 0.91, "gap_is_direct": true, "least_direct_gap_eV": 0.91, "density_g_per_cm3": 5.89, "volume_Å3_per_atom": 35.59, "magnetic_order": "none", "formation_energy_with_spin_orbit_eV_per_atom": -0.82, "band_gap_with_spin_orbit_eV": 0.73, "least_direct_gap_with_spin_orbit_eV": 0.73, "dimensions_of_bonding": 3, "is_polar": false, "nearest_neighbours_Å": {"Sn–Te": 3.21, "Ba–Te": 3.45}, "neighbours": {"Ba": "6 Te at 3.45 Å [BaTe₆ octahedron, angles 84 to 96°]", "Sn": "6 Te (3 at 3.21 and 3 at 3.22 Å) [SnTe₆ octahedron]", "Te1": "6 Sn at 3.21 Å", "Te2": "3 Sn at 3.22 Å and 3 Ba at 3.45 Å"}, "lowest_mixture_of_other_formulas": [{"formula": "SnTe", "space_group": "Fm-3m", "share_of_atoms": 0.667, "formation_energy_eV_per_atom": -0.283, "structure_is_from": "the Materials Project"}, {"formula": "BaTe", "space_group": "Fm-3m", "share_of_atoms": 0.333, "formation_energy_eV_per_atom": -2.114, "structure_is_from": "the Materials Project"}], "energy_above_that_mixture_meV_per_atom": 62}, "structure": {"cell": {"a": 4.63, "c": 11.501}, "sites": [["Ba", "1a", 0, 0, 0], ["Sn", "2d", "1/3", "2/3", 0.3456], ["Te", "1b", 0, 0, 0.5], ["Te", "2d", "1/3", "2/3", 0.8107]], "relaxed_in": "r²SCAN+rVV10", "before_relaxation": {"source": "a calculated one from the Open Quantum Materials Database", "space_group": "P-3m1", "cell": {"a": 4.681, "c": 11.598}, "sites": [["Ba", "1a", 0, 0, 0], ["Sn", "2d", "1/3", "2/3", 0.3444], ["Te", "1b", 0, 0, 0.5], ["Te", "2d", "1/3", "2/3", 0.812]]}}, "notes_on_the_results": {"notes": ["Through its 6 Te, Ba shares edges with 6 Ba and 6 Sn, and corners with 6 Sn. Through its 6 Te, Sn shares edges with 3 Ba and 9 Sn, and corners with 3 Ba and 3 Sn (Sn–Te–Sn 180°).", "No moments survive from a start with parallel spins.", "The band gap is direct, at Γ."]}, "run_times": {"relaxation_and_ground_state": ["The learned potential PET-MAD, first guess at the structure, which DFT may not use (6 atoms): 14 s on 4 vCPUs (Intel Xeon).", "Our DFT code, r²SCAN+rVV10 single point, 2 runs (6 atoms): 6 s (81 k-points) and 10 s (50 k-points, spin-polarised) on 4 vCPUs (AMD EPYC).", "Our DFT code, r²SCAN+rVV10 relaxation (6 atoms, 72 k-points, 5 steps): 13 s on 4 vCPUs (AMD EPYC).", "Our DFT code, r²SCAN+rVV10 relaxation (6 atoms, 243 k-points, 4 steps): 9 s on 16 vCPUs (AMD EPYC).", "Our DFT code, r²SCAN+rVV10 single point with band energies, 2 runs (6 atoms, 144 k-points): 8 s (bands at 3 k-points) and 17 s (bands at 69 k-points) on 4 vCPUs (AMD EPYC).", "Our DFT code, r²SCAN+rVV10+SOC single point with band energies, 2 runs (6 atoms, 81 k-points): 8 s (bands at 8 k-points) and 9 s (with a search for the band edges over many further k-points) on 16 vCPUs (AMD EPYC).", "Together these used 11 vCPU-minutes."]}}